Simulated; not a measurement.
{"material": "TaAl₃ on β-Ga₂O₃(001)", "family": "contacts to zinc oxide and gallium oxide", "design": {"semiconductor": "beta-Ga2O3", "face": "(001)", "contact": "TaAl3"}, "name": "TaAl₃ on β-Ga₂O₃(001)", "semiconductor": "beta-Ga2O3", "semiconductor_face": "(001)", "contact": "TaAl3", "contact_structure": "relaxed from COD 4312726", "contact_space_group": "I4/mmm", "spin": "none, so any magnetic order is left out", "terminating_element": null, "segregated_element": null, "method": "Periodic cells of alternating semiconductor and contact, each with two interfaces and its own orientation of the contact, which takes the strain. The learned potential PET-MAD chose each cell's endings and arrangement. The DFT code then relaxed all but the semiconductor's middle in r²SCAN (PAW, 480 eV). A barrier joins r²SCAN's Fermi level to the bulk's HSE06 band edges through the electrostatic potential in that middle. It and the interface energy are means of the cell's two interfaces. The interface energy is against the bulk semiconductor and the strained contact, whose strain energy is the learned potential's, at the chemical potentials given, which are in the middle of any range that is left free, and against the pure element for any added atoms. That with no reservoir has each cell at the potentials that favour it least, of those that the two crystals allow. A relaxation has settled once its forces are under 0.12 eV/Å and the next step promises under 0.03 eV, or once they are under 0.35 eV/Å and two steps have gained under 0.03 eV.", "check_against_measurements": {"summary": "This method failed its comparison with measurements on such contacts. Against published electron barriers of 28 contacts on ZnO and β-Ga₂O₃, it was 0.57 eV off (root mean square), and 0.28 eV too low on average. The difference between two contacts was 0.75 eV off, which is worse than the 0.25 eV of predicting none, as it makes barriers vary with the metal far more than measured ones do. Compounds and interface energies are unchecked. That comparison came before the search was made to favour stoichiometric faces, and a rerun of most of its cases was still worse than predicting none. The calculated gaps of ZnO and β-Ga₂O₃ are only 2.50 and 4.19 eV, against a measured 3.35 (as quoted in Allen's thesis, University of Canterbury, 2008) and 4.88 (as quoted by Mock et al., Physical Review B 96, 245205, 2017), so hole barriers are probably too low. So these values are this method's, and aren't known to be a real contact's.", "properties": {}}, "notes": ["every interface is clean and at 0 K; the search lets the outer 3 to 4 Å of each crystal mix, which for a reactive metal can take up most or all of the contact, as that may be only 11 Å thick", "the search is short and can miss the lowest arrangement, and the barriers have no image lowering or band bending", "the k-mesh is shifted to leave out the zone's centre, so states at a band's very edge aren't sampled; a negative barrier means that the Fermi level lies in the band, and its size is rough", "in choosing the cells, any more or less O than a stoichiometric face has was priced at whichever end of the semiconductor's range of chemical potentials favours it least"], "caution": "Some of these results are doubtful; see the notes after them.", "electron_barrier_eV": -0.08, "hole_barrier_eV": 4.27, "hse06_band_gap_eV": 4.19, "interface_energy_J_per_m2": -1.92, "interface_energy_with_no_reservoir_J_per_m2": 0.34, "values_are": "means over the cells", "cells_without_a_result": 0, "barrier_standard_error_eV": 0.14, "barrier_standard_error_is": "from the 0.27 eV by which such a contact's cells usually scatter", "chemical_potentials_against_the_elements_eV": {"Ga": -2.61, "O": -1.74, "Ta": -0.74, "Al": -0.25}, "cells": [{"contact_face": "(101)", "contact_strains_percent": [6.5, -2.3], "area_angstrom2": 55.9, "formula": "Al35Ga46O78Ta9", "electron_barrier_eV": -0.11, "hole_barrier_eV": 4.3, "interface_energy_J_per_m2": -2.47, "k_mesh": [4, 4, 1], "largest_force_eV_per_angstrom": 0.04, "relaxation_settled": true, "thickest_mixed_layer_angstrom": 1.8, "contact_atoms": 44, "contact_atoms_over_3.6_angstrom_from_the_semiconductors": 21, "structure_from_the_learned_potential": {"lattice_angstrom": [[4.557, 6.128, 0.0], [-4.557, 6.128, 0.0], [-1.516, -2.065, 36.387]], "species": ["Ta", "Ta", "Ta", "Al", "Al", "Al", "Al", "Al", "Al", "O", "Al", "Al", "O", "O", "O", "Al", "O", "O", "O", "Ga", "O", "Ga", "O", "Ga", "Ga", "Ga", "O", "O", "O", "O", "O", "O", "Ga", "Ga", "Ga", "O", "O", "O", "Ga", "Ga", "Ga", "O", "O", "O", "O", "O", "O", "Ga", "Ga", "Ga", "O", "O", "O", "Ga", "Ga", "Ga", "O", "O", "O", "O", "O", "O", "Ga", "Ga", "Ga", "O", "O", "O", "Ga", "Ga", "Ga", "O", "O", "O", "O", "O", "O", "Ga", "Ga", "Ga", "O", "O", "O", "Ga", "Ga", "Ga", "O", "O", "O", "O", "O", "O", "Ga", "Ga", "Ga", "O", "O", "O", "Ga", "Ga", "Ga", "O", "O", "O", "O", "O", "O", "Ga", "Ga", "Ga", "O", "O", "O", "Ga", "Ga", "Ga", "O", "O", "O", "O", "O", "O", "Ga", "Ga", "Ga", "Ga", "O", "O", "Al", "O", "Ga", "O", "O", "O", "O", "O", "O", "Al", "Al", "Al", "Al", "Al", "Al", "Al", "Ta", "Ta", "Ta", "Al", "Al", "Al", "Al", "Al", "Al", "Al", "Al", "Al", "Ta", "Ta", "Ta", "Al", "Al", "Al", "Al", "Al", "Al", "Al", "Al", "Al"], "cartesian_positions_angstrom": [[-1.59, 8.96, -15.052], [-1.523, 5.018, -14.92], [3.035, 6.951, -14.908], [0.304, 10.999, -14.256], [0.299, 2.887, -14.28], [0.389, 7.114, -14.068], [2.244, 4.673, -13.273], [-2.568, 6.977, -13.265], [2.23, 9.124, -13.149], [0.636, 8.358, -12.615], [3.869, 6.737, -12.279], [-0.514, 5.053, -12.226], [1.126, 4.292, -11.854], [-3.541, 6.762, -11.767], [-1.715, 3.846, -11.64], [-0.043, 8.142, -11.05], [-0.305, 6.325, -10.859], [3.067, 6.307, -10.74], [-1.599, 8.413, -10.259], [1.441, 3.332, -10.268], [1.306, 8.29, -9.92], [-1.744, 3.218, -9.923], [-0.091, 2.342, -9.879], [1.593, 6.461, -9.472], [-0.1, 0.459, -9.399], [-1.5, 6.624, -9.335], [1.478, 4.645, -8.93], [-1.609, 4.713, -8.852], [0.033, 10.932, -8.798], [-3.029, 6.866, -8.253], [0.002, 6.696, -8.136], [2.967, 6.77, -8.097], [3.107, 4.805, -7.464], [-3.104, 4.832, -7.445], [-0.011, 4.822, -7.374], [-1.496, 9.018, -7.27], [1.529, 9.046, -7.193], [-0.03, 2.918, -7.173], [0.017, 8.077, -6.818], [-3.035, 8.132, -6.804], [3.021, 8.077, -6.748], [-1.554, 5.2, -6.297], [-0.002, 11.367, -6.254], [1.548, 5.124, -6.315], [3.034, 7.587, -5.025], [0.003, 7.605, -5.069], [-3.036, 7.627, -5.07], [-1.519, 4.751, -4.484], [0.0, 10.878, -4.484], [1.519, 4.751, -4.484], [-1.519, 9.885, -4.196], [0.0, 3.757, -4.196], [1.519, 9.885, -4.196], [-1.519, 7.976, -3.866], [0.0, 1.848, -3.866], [1.519, 7.976, -3.866], [-1.519, 6.085, -3.178], [0.0, 12.213, -3.178], [1.519, 6.085, -3.178], [3.038, 8.141, -2.462], [0.0, 8.141, -2.462], [-3.038, 8.141, -2.462], [3.038, 6.251, -1.775], [0.0, 6.251, -1.775], [-3.038, 6.251, -1.775], [3.038, 4.341, -1.445], [0.0, 4.341, -1.445], [-3.038, 4.341, -1.445], [-1.519, 3.348, -1.156], [0.0, 9.476, -1.156], [1.519, 3.348, -1.156], [-1.519, 6.604, -0.616], [0.0, 0.476, -0.616], [1.519, 6.604, -0.616], [-1.519, 2.88, 0.616], [0.0, 9.008, 0.616], [1.519, 2.88, 0.616], [-1.519, 6.136, 1.156], [0.0, 0.008, 1.156], [1.519, 6.136, 1.156], [3.038, 5.143, 1.445], [0.0, 5.143, 1.445], [-3.038, 5.143, 1.445], [-1.519, 9.361, 1.775], [0.0, 3.233, 1.775], [1.519, 9.361, 1.775], [-1.519, 7.471, 2.462], [0.0, 1.343, 2.462], [1.519, 7.471, 2.462], [-1.519, 3.399, 3.178], [0.0, 9.527, 3.178], [1.519, 3.399, 3.178], [3.038, 7.636, 3.866], [0.0, 7.636, 3.866], [-3.038, 7.636, 3.866], [3.038, 5.727, 4.196], [0.0, 5.727, 4.196], [-3.038, 5.727, 4.196], [-1.519, 4.734, 4.484], [0.0, 10.861, 4.484], [1.519, 4.734, 4.484], [-1.524, 7.981, 5.066], [0.003, 1.896, 5.047], [1.521, 8.002, 5.061], [-1.513, 4.295, 6.31], [0.007, 10.366, 6.248], [1.504, 4.264, 6.278], [0.005, 1.453, 6.795], [1.522, 7.535, 6.816], [-1.52, 7.519, 6.822], [3.058, 6.543, 7.127], [0.003, 6.546, 7.195], [-3.057, 6.558, 7.228], [3.045, 4.611, 7.348], [-3.052, 4.613, 7.392], [0.002, 4.625, 7.449], [-1.511, 8.88, 8.14], [1.492, 8.882, 8.162], [0.01, 2.722, 8.207], [0.016, 10.924, 8.759], [1.474, 4.832, 8.846], [-1.533, 4.77, 8.984], [1.596, 2.981, 9.521], [0.008, 9.027, 9.557], [-1.617, 2.945, 9.622], [-0.003, 0.208, 9.696], [2.9, 7.171, 9.744], [0.001, 7.112, 9.958], [1.478, 6.179, 10.012], [-2.963, 7.227, 9.997], [-1.519, 6.125, 10.269], [-1.438, 9.534, 10.704], [1.422, 9.252, 10.899], [0.005, 3.002, 10.884], [1.566, 5.319, 11.566], [4.393, 6.042, 11.536], [-1.246, 5.372, 11.94], [3.248, 4.696, 11.975], [0.047, 1.587, 12.225], [0.206, 4.31, 12.238], [0.932, 8.97, 12.664], [-2.031, 4.959, 13.617], [-2.016, 8.879, 13.778], [2.51, 6.998, 13.851], [-0.157, 10.94, 14.513], [-0.112, 7.026, 14.548], [-0.133, 2.838, 14.549], [-2.792, 6.892, 15.317], [1.751, 4.882, 15.314], [1.78, 9.026, 15.415], [-0.843, 8.978, 16.272], [3.74, 6.926, 16.27], [-0.855, 4.929, 16.218], [1.05, 2.847, 17.09], [1.05, 6.942, 17.085], [1.031, 11.038, 17.116], [-1.598, 2.878, 17.985], [-1.6, 6.929, 17.967], [2.942, 4.901, 17.956], [0.295, 0.836, 18.836], [0.324, 4.898, 18.815], [0.317, 8.977, 18.844], [2.192, 2.854, 19.666], [2.178, 6.958, 19.676], [-2.314, 4.9, 19.697], [-0.407, 2.888, 20.568], [-0.411, 6.93, 20.544], [-0.439, 11.021, 20.494]]}, "structure_relaxed_in_r2scan": {"lattice_angstrom": [[4.557, 6.128, 0.0], [-4.557, 6.128, 0.0], [-1.555, -2.103, 36.37]], "species": ["Ta", "Ta", "Ta", "Al", "Al", "Al", "Al", "Al", "Al", "O", "Al", "Al", "O", "O", "O", "Al", "O", "O", "O", "Ga", "O", "Ga", "O", "Ga", "Ga", "Ga", "O", "O", "O", "O", "O", "O", "Ga", "Ga", "Ga", "O", "O", "O", "Ga", "Ga", "Ga", "O", "O", "O", "O", "O", "O", "Ga", "Ga", "Ga", "O", "O", "O", "Ga", "Ga", "Ga", "O", "O", "O", "O", "O", "O", "Ga", "Ga", "Ga", "O", "O", "O", "Ga", "Ga", "Ga", "O", "O", "O", "O", "O", "O", "Ga", "Ga", "Ga", "O", "O", "O", "Ga", "Ga", "Ga", "O", "O", "O", "O", "O", "O", "Ga", "Ga", "Ga", "O", "O", "O", "Ga", "Ga", "Ga", "O", "O", "O", "O", "O", "O", "Ga", "Ga", "Ga", "O", "O", "O", "Ga", "Ga", "Ga", "O", "O", "O", "O", "O", "O", "Ga", "Ga", "Ga", "Ga", "O", "O", "Al", "O", "Ga", "O", "O", "O", "O", "O", "O", "Al", "Al", "Al", "Al", "Al", "Al", "Al", "Ta", "Ta", "Ta", "Al", "Al", "Al", "Al", "Al", "Al", "Al", "Al", "Al", "Ta", "Ta", "Ta", "Al", "Al", "Al", "Al", "Al", "Al", "Al", "Al", "Al"], "cartesian_positions_angstrom": [[-1.569, 8.985, -15.009], [-1.485, 5.026, -14.856], [3.08, 6.954, -14.851], [0.33, 10.976, -14.251], [0.323, 2.894, -14.316], [0.384, 7.15, -14.027], [2.236, 4.67, -13.252], [-2.626, 6.985, -13.23], [2.26, 9.12, -13.131], [0.754, 8.273, -12.534], [3.842, 6.744, -12.295], [-0.505, 5.049, -12.211], [1.141, 4.306, -11.81], [-3.583, 6.794, -11.695], [-1.701, 3.854, -11.6], [-0.04, 8.156, -11.026], [-0.263, 6.325, -10.793], [3.067, 6.327, -10.722], [-1.587, 8.413, -10.198], [1.452, 3.326, -10.258], [1.297, 8.31, -9.86], [-1.739, 3.212, -9.907], [-0.076, 2.365, -9.796], [1.588, 6.461, -9.501], [-0.073, 0.458, -9.453], [-1.491, 6.62, -9.316], [1.49, 4.651, -8.894], [-1.598, 4.706, -8.81], [0.037, 10.943, -8.784], [-3.016, 6.85, -8.21], [-0.008, 6.699, -8.092], [2.972, 6.769, -8.095], [3.103, 4.83, -7.478], [-3.102, 4.846, -7.444], [-0.009, 4.829, -7.374], [-1.498, 9.048, -7.204], [1.528, 9.064, -7.129], [-0.025, 2.935, -7.094], [0.016, 8.086, -6.817], [-3.032, 8.128, -6.801], [3.023, 8.069, -6.76], [-1.551, 5.213, -6.27], [-0.004, 11.374, -6.239], [1.546, 5.148, -6.292], [3.034, 7.603, -5.009], [0.002, 7.622, -5.044], [-3.034, 7.636, -5.043], [-1.519, 4.751, -4.484], [0.0, 10.878, -4.484], [1.519, 4.751, -4.484], [-1.519, 9.885, -4.196], [0.0, 3.757, -4.196], [1.519, 9.885, -4.196], [-1.519, 7.976, -3.866], [0.0, 1.848, -3.866], [1.519, 7.976, -3.866], [-1.519, 6.085, -3.178], [0.0, 12.213, -3.178], [1.519, 6.085, -3.178], [3.038, 8.141, -2.462], [0.0, 8.141, -2.462], [-3.038, 8.141, -2.462], [3.038, 6.251, -1.775], [0.0, 6.251, -1.775], [-3.038, 6.251, -1.775], [3.038, 4.341, -1.445], [0.0, 4.341, -1.445], [-3.038, 4.341, -1.445], [-1.519, 3.348, -1.156], [0.0, 9.476, -1.156], [1.519, 3.348, -1.156], [-1.519, 6.604, -0.616], [0.0, 0.476, -0.616], [1.519, 6.604, -0.616], [-1.519, 2.88, 0.616], [0.0, 9.008, 0.616], [1.519, 2.88, 0.616], [-1.519, 6.136, 1.156], [0.0, 0.008, 1.156], [1.519, 6.136, 1.156], [3.038, 5.143, 1.445], [0.0, 5.143, 1.445], [-3.038, 5.143, 1.445], [-1.519, 9.361, 1.775], [0.0, 3.233, 1.775], [1.519, 9.361, 1.775], [-1.519, 7.471, 2.462], [0.0, 1.343, 2.462], [1.519, 7.471, 2.462], [-1.519, 3.399, 3.178], [0.0, 9.527, 3.178], [1.519, 3.399, 3.178], [3.038, 7.636, 3.866], [0.0, 7.636, 3.866], [-3.038, 7.636, 3.866], [3.038, 5.727, 4.196], [0.0, 5.727, 4.196], [-3.038, 5.727, 4.196], [-1.519, 4.734, 4.484], [0.0, 10.861, 4.484], [1.519, 4.734, 4.484], [-1.522, 7.974, 5.04], [0.003, 1.883, 5.018], [1.52, 7.984, 5.039], [-1.514, 4.273, 6.28], [0.005, 10.358, 6.228], [1.51, 4.257, 6.256], [0.009, 1.446, 6.786], [1.52, 7.529, 6.821], [-1.517, 7.522, 6.822], [3.059, 6.532, 7.046], [-0.0, 6.524, 7.126], [-3.048, 6.538, 7.131], [3.046, 4.605, 7.36], [-3.046, 4.597, 7.398], [-0.001, 4.601, 7.453], [-1.507, 8.881, 8.114], [1.476, 8.879, 8.131], [0.028, 2.721, 8.157], [0.02, 10.944, 8.721], [1.48, 4.829, 8.816], [-1.533, 4.744, 8.928], [1.598, 2.979, 9.543], [0.007, 9.006, 9.563], [-1.624, 2.938, 9.671], [-0.01, 0.212, 9.701], [2.882, 7.158, 9.661], [-0.009, 7.082, 9.898], [1.475, 6.166, 10.018], [-2.943, 7.203, 9.882], [-1.524, 6.104, 10.254], [-1.428, 9.569, 10.667], [1.414, 9.216, 10.874], [0.019, 2.958, 10.857], [1.554, 5.276, 11.539], [4.367, 6.087, 11.503], [-1.314, 5.252, 11.855], [3.262, 4.712, 12.02], [0.06, 1.575, 12.292], [0.189, 4.303, 12.253], [0.923, 8.947, 12.694], [-2.044, 4.972, 13.595], [-1.972, 8.82, 13.796], [2.508, 6.981, 13.9], [-0.173, 10.906, 14.541], [-0.112, 7.014, 14.62], [-0.14, 2.847, 14.548], [-2.804, 6.86, 15.332], [1.741, 4.858, 15.344], [1.777, 9.02, 15.437], [-0.865, 8.961, 16.294], [3.743, 6.908, 16.279], [-0.895, 4.899, 16.202], [1.042, 2.819, 17.093], [1.052, 6.928, 17.083], [1.028, 11.014, 17.138], [-1.605, 2.866, 18.009], [-1.612, 6.897, 17.998], [2.934, 4.867, 17.992], [0.264, 0.814, 18.852], [0.309, 4.875, 18.816], [0.289, 8.95, 18.856], [2.15, 2.825, 19.658], [2.131, 6.93, 19.652], [-2.341, 4.88, 19.721], [-0.437, 2.884, 20.577], [-0.444, 6.884, 20.558], [-0.45, 10.991, 20.499]]}}, {"contact_face": "(103)", "contact_strains_percent": [3.3, -1.5], "area_angstrom2": 55.9, "formula": "Al36Ga49O80Ta10", "electron_barrier_eV": 0.0, "hole_barrier_eV": 4.19, "interface_energy_J_per_m2": -1.52, "k_mesh": [4, 4, 1], "largest_force_eV_per_angstrom": 0.111, "relaxation_settled": true, "thickest_mixed_layer_angstrom": 2.0, "contact_atoms": 46, "contact_atoms_over_3.6_angstrom_from_the_semiconductors": 22, "structure_from_the_learned_potential": {"lattice_angstrom": [[4.557, 6.128, 0.0], [-4.557, 6.128, 0.0], [-1.253, 1.988, 37.985]], "species": ["Al", "Al", "Al", "Al", "Ta", "Ta", "Al", "O", "Al", "Al", "Al", "Al", "Al", "O", "O", "O", "O", "O", "O", "Ga", "Ga", "Ga", "O", "O", "O", "Ga", "Ga", "Ga", "O", "O", "O", "O", "O", "O", "Ga", "Ga", "Ga", "O", "O", "O", "Ga", "Ga", "Ga", "O", "O", "O", "O", "O", "O", "Ga", "Ga", "Ga", "O", "O", "O", "Ga", "Ga", "Ga", "O", "O", "O", "O", "O", "O", "Ga", "Ga", "Ga", "O", "O", "O", "Ga", "Ga", "Ga", "O", "O", "O", "O", "O", "O", "Ga", "Ga", "Ga", "O", "O", "O", "Ga", "Ga", "Ga", "O", "O", "O", "O", "O", "O", "Ga", "Ga", "Ga", "O", "O", "O", "Ga", "Ga", "Ga", "O", "O", "O", "O", "O", "O", "Ga", "Ga", "Ga", "O", "O", "O", "Ga", "Ga", "Ga", "O", "O", "O", "O", "O", "O", "Ga", "Ga", "Ga", "O", "O", "O", "Ga", "Ga", "Ga", "O", "O", "O", "O", "O", "O", "Al", "Al", "Al", "Al", "Al", "O", "Ga", "Al", "Ta", "Ta", "Al", "Al", "Al", "Al", "Al", "Al", "Ta", "Ta", "Al", "Al", "Al", "Al", "Al", "Al", "Ta", "Ta", "Al", "Al", "Al", "Al", "Al", "Al", "Ta", "Ta", "Al", "Al"], "cartesian_positions_angstrom": [[0.467, 9.879, -15.496], [2.656, 6.771, -15.445], [0.453, 5.016, -14.837], [-1.828, 7.962, -14.811], [-4.144, 6.22, -14.4], [-1.783, 3.137, -14.197], [0.632, 7.589, -13.69], [-0.968, 8.438, -13.226], [0.675, 2.425, -13.135], [-0.697, 10.219, -13.102], [3.093, 6.816, -12.563], [0.056, 5.115, -12.17], [-3.109, 5.337, -12.097], [1.266, 3.73, -11.937], [-1.589, 4.24, -11.922], [0.18, 10.258, -11.58], [3.01, 6.341, -10.83], [0.022, 6.114, -10.715], [-3.018, 6.289, -10.63], [-1.554, 3.367, -10.155], [1.52, 3.276, -10.1], [0.002, 9.429, -9.97], [-0.05, 2.34, -9.994], [-1.507, 8.432, -9.965], [1.529, 8.441, -9.958], [1.536, 6.541, -9.571], [-0.024, 0.44, -9.526], [-1.501, 6.55, -9.502], [1.557, 4.662, -8.885], [-1.531, 4.668, -8.841], [-0.019, 10.832, -8.79], [3.029, 6.746, -8.164], [0.01, 6.738, -8.159], [-3.039, 6.756, -8.114], [-0.001, 4.841, -7.419], [3.043, 4.852, -7.399], [-3.046, 4.872, -7.387], [0.003, 2.927, -7.186], [-1.509, 9.051, -7.172], [1.508, 9.062, -7.174], [3.033, 8.08, -6.82], [0.003, 8.058, -6.799], [-3.036, 8.079, -6.793], [-1.512, 5.207, -6.277], [-0.007, 11.356, -6.258], [1.516, 5.198, -6.288], [3.036, 7.62, -5.059], [0.0, 7.6, -5.045], [-3.038, 7.615, -5.04], [-1.519, 4.751, -4.484], [0.0, 10.878, -4.484], [1.519, 4.751, -4.484], [-1.519, 9.885, -4.196], [0.0, 3.757, -4.196], [1.519, 9.885, -4.196], [-1.519, 7.976, -3.866], [0.0, 1.848, -3.866], [1.519, 7.976, -3.866], [-1.519, 6.085, -3.178], [0.0, 12.213, -3.178], [1.519, 6.085, -3.178], [3.038, 8.141, -2.462], [0.0, 8.141, -2.462], [-3.038, 8.141, -2.462], [3.038, 6.251, -1.775], [0.0, 6.251, -1.775], [-3.038, 6.251, -1.775], [3.038, 4.341, -1.445], [0.0, 4.341, -1.445], [-3.038, 4.341, -1.445], [-1.519, 3.348, -1.156], [0.0, 9.476, -1.156], [1.519, 3.348, -1.156], [-1.519, 6.604, -0.616], [0.0, 0.476, -0.616], [1.519, 6.604, -0.616], [-1.519, 2.88, 0.616], [0.0, 9.008, 0.616], [1.519, 2.88, 0.616], [-1.519, 6.136, 1.156], [0.0, 0.008, 1.156], [1.519, 6.136, 1.156], [3.038, 5.143, 1.445], [0.0, 5.143, 1.445], [-3.038, 5.143, 1.445], [-1.519, 9.361, 1.775], [0.0, 3.233, 1.775], [1.519, 9.361, 1.775], [-1.519, 7.471, 2.462], [0.0, 1.343, 2.462], [1.519, 7.471, 2.462], [-1.519, 3.399, 3.178], [0.0, 9.527, 3.178], [1.519, 3.399, 3.178], [3.038, 7.636, 3.866], [0.0, 7.636, 3.866], [-3.038, 7.636, 3.866], [3.038, 5.727, 4.196], [0.0, 5.727, 4.196], [-3.038, 5.727, 4.196], [-1.519, 4.734, 4.484], [0.0, 10.861, 4.484], [1.519, 4.734, 4.484], [-1.519, 8.002, 5.058], [-0.0, 1.873, 5.04], [1.519, 8.0, 5.045], [-1.518, 4.258, 6.259], [-0.008, 10.406, 6.284], [1.529, 4.273, 6.276], [0.002, 1.41, 6.794], [1.518, 7.544, 6.801], [-1.519, 7.539, 6.819], [-3.041, 6.541, 7.152], [0.003, 6.547, 7.162], [3.038, 6.562, 7.188], [0.001, 4.618, 7.386], [-3.034, 4.616, 7.39], [3.036, 4.638, 7.42], [0.004, 2.74, 8.117], [1.516, 8.872, 8.131], [-1.515, 8.866, 8.185], [-1.516, 4.81, 8.793], [1.553, 4.796, 8.853], [-0.056, 10.92, 8.889], [-1.527, 2.93, 9.481], [1.534, 2.933, 9.553], [-0.048, 9.056, 9.592], [-3.008, 7.165, 9.87], [0.018, 7.169, 9.915], [3.052, 7.19, 10.004], [-1.492, 6.174, 10.035], [0.014, 0.078, 10.059], [1.545, 6.193, 10.059], [-0.01, 3.24, 10.656], [1.493, 9.418, 10.668], [-1.556, 9.188, 10.938], [-1.461, 5.315, 11.726], [1.366, 5.461, 11.739], [-4.198, 5.686, 11.828], [-3.018, 4.378, 12.014], [0.025, 4.277, 12.065], [-1.82, 8.75, 12.685], [0.493, 0.758, 13.245], [2.166, 5.312, 13.315], [3.268, 6.665, 13.547], [-1.709, 3.608, 13.968], [0.596, 8.249, 14.016], [-1.55, 6.47, 14.551], [0.804, 3.404, 14.607], [3.153, 7.52, 15.188], [0.754, 10.865, 15.226], [-1.39, 9.034, 15.656], [0.852, 5.883, 15.687], [-1.328, 4.159, 16.406], [-3.61, 7.207, 16.292], [3.236, 5.363, 16.959], [0.974, 8.431, 16.822], [1.022, 3.562, 17.446], [-1.276, 6.663, 17.408], [-1.221, 1.766, 18.031], [-3.499, 4.828, 18.029], [1.1, 6.092, 18.597], [-1.166, 9.147, 18.568], [-3.399, 7.353, 19.154], [-1.139, 4.296, 19.16], [3.465, 5.537, 19.715], [1.184, 8.606, 19.719], [1.235, 3.737, 20.296], [-1.049, 6.81, 20.303], [-0.981, 1.952, 20.843], [-3.238, 4.995, 20.884], [-0.954, 9.326, 21.429], [1.315, 6.254, 21.41], [-3.175, 7.505, 22.081], [-0.898, 4.484, 22.052]]}, "structure_relaxed_in_r2scan": {"lattice_angstrom": [[4.557, 6.128, 0.0], [-4.557, 6.128, 0.0], [-1.262, 2.017, 38.006]], "species": ["Al", "Al", "Al", "Al", "Ta", "Ta", "Al", "O", "Al", "Al", "Al", "Al", "Al", "O", "O", "O", "O", "O", "O", "Ga", "Ga", "Ga", "O", "O", "O", "Ga", "Ga", "Ga", "O", "O", "O", "O", "O", "O", "Ga", "Ga", "Ga", "O", "O", "O", "Ga", "Ga", "Ga", "O", "O", "O", "O", "O", "O", "Ga", "Ga", "Ga", "O", "O", "O", "Ga", "Ga", "Ga", "O", "O", "O", "O", "O", "O", "Ga", "Ga", "Ga", "O", "O", "O", "Ga", "Ga", "Ga", "O", "O", "O", "O", "O", "O", "Ga", "Ga", "Ga", "O", "O", "O", "Ga", "Ga", "Ga", "O", "O", "O", "O", "O", "O", "Ga", "Ga", "Ga", "O", "O", "O", "Ga", "Ga", "Ga", "O", "O", "O", "O", "O", "O", "Ga", "Ga", "Ga", "O", "O", "O", "Ga", "Ga", "Ga", "O", "O", "O", "O", "O", "O", "Ga", "Ga", "Ga", "O", "O", "O", "Ga", "Ga", "Ga", "O", "O", "O", "O", "O", "O", "Al", "Al", "Al", "Al", "Al", "O", "Ga", "Al", "Ta", "Ta", "Al", "Al", "Al", "Al", "Al", "Al", "Ta", "Ta", "Al", "Al", "Al", "Al", "Al", "Al", "Ta", "Ta", "Al", "Al", "Al", "Al", "Al", "Al", "Ta", "Ta", "Al", "Al"], "cartesian_positions_angstrom": [[0.518, 9.882, -15.567], [2.656, 6.738, -15.455], [0.43, 4.96, -14.841], [-1.835, 7.97, -14.835], [-4.142, 6.229, -14.402], [-1.78, 3.113, -14.252], [0.636, 7.581, -13.706], [-0.954, 8.438, -13.265], [0.673, 2.466, -13.166], [-0.618, 10.208, -13.181], [3.082, 6.816, -12.565], [0.052, 5.136, -12.199], [-3.107, 5.365, -12.112], [1.22, 3.724, -11.905], [-1.578, 4.307, -11.832], [0.182, 10.264, -11.595], [3.02, 6.364, -10.8], [0.026, 6.118, -10.696], [-3.03, 6.282, -10.601], [-1.557, 3.373, -10.17], [1.511, 3.276, -10.11], [-0.004, 9.438, -10.008], [-0.058, 2.354, -9.902], [-1.514, 8.44, -9.918], [1.526, 8.461, -9.879], [1.537, 6.55, -9.587], [-0.032, 0.444, -9.541], [-1.496, 6.543, -9.523], [1.554, 4.661, -8.862], [-1.529, 4.665, -8.81], [-0.022, 10.826, -8.776], [3.026, 6.739, -8.136], [0.007, 6.737, -8.136], [-3.042, 6.752, -8.089], [-0.003, 4.847, -7.431], [3.041, 4.858, -7.412], [-3.045, 4.878, -7.401], [0.002, 2.94, -7.116], [-1.512, 9.062, -7.112], [1.509, 9.074, -7.107], [3.033, 8.079, -6.824], [0.002, 8.06, -6.806], [-3.036, 8.077, -6.795], [-1.513, 5.213, -6.259], [-0.008, 11.355, -6.245], [1.514, 5.2, -6.272], [3.037, 7.629, -5.037], [0.0, 7.616, -5.026], [-3.037, 7.626, -5.019], [-1.519, 4.751, -4.484], [0.0, 10.878, -4.484], [1.519, 4.751, -4.484], [-1.519, 9.885, -4.196], [0.0, 3.757, -4.196], [1.519, 9.885, -4.196], [-1.519, 7.976, -3.866], [0.0, 1.848, -3.866], [1.519, 7.976, -3.866], [-1.519, 6.085, -3.178], [0.0, 12.213, -3.178], [1.519, 6.085, -3.178], [3.038, 8.141, -2.462], [0.0, 8.141, -2.462], [-3.038, 8.141, -2.462], [3.038, 6.251, -1.775], [0.0, 6.251, -1.775], [-3.038, 6.251, -1.775], [3.038, 4.341, -1.445], [0.0, 4.341, -1.445], [-3.038, 4.341, -1.445], [-1.519, 3.348, -1.156], [0.0, 9.476, -1.156], [1.519, 3.348, -1.156], [-1.519, 6.604, -0.616], [0.0, 0.476, -0.616], [1.519, 6.604, -0.616], [-1.519, 2.88, 0.616], [0.0, 9.008, 0.616], [1.519, 2.88, 0.616], [-1.519, 6.136, 1.156], [0.0, 0.008, 1.156], [1.519, 6.136, 1.156], [3.038, 5.143, 1.445], [0.0, 5.143, 1.445], [-3.038, 5.143, 1.445], [-1.519, 9.361, 1.775], [0.0, 3.233, 1.775], [1.519, 9.361, 1.775], [-1.519, 7.471, 2.462], [0.0, 1.343, 2.462], [1.519, 7.471, 2.462], [-1.519, 3.399, 3.178], [0.0, 9.527, 3.178], [1.519, 3.399, 3.178], [3.038, 7.636, 3.866], [0.0, 7.636, 3.866], [-3.038, 7.636, 3.866], [3.038, 5.727, 4.196], [0.0, 5.727, 4.196], [-3.038, 5.727, 4.196], [-1.519, 4.734, 4.484], [0.0, 10.861, 4.484], [1.519, 4.734, 4.484], [-1.519, 7.99, 5.039], [-0.001, 1.861, 5.021], [1.519, 7.988, 5.028], [-1.518, 4.259, 6.246], [-0.005, 10.407, 6.27], [1.529, 4.275, 6.261], [0.001, 1.411, 6.797], [1.518, 7.546, 6.81], [-1.52, 7.54, 6.825], [-3.042, 6.533, 7.093], [0.003, 6.542, 7.108], [3.038, 6.553, 7.134], [0.001, 4.616, 7.401], [-3.033, 4.614, 7.407], [3.037, 4.633, 7.429], [0.003, 2.743, 8.094], [1.524, 8.875, 8.121], [-1.513, 8.874, 8.157], [-1.517, 4.82, 8.776], [1.548, 4.805, 8.829], [-0.05, 10.925, 8.868], [-1.535, 2.941, 9.505], [1.537, 2.928, 9.554], [-0.055, 9.057, 9.623], [-3.002, 7.15, 9.806], [0.019, 7.158, 9.869], [3.052, 7.182, 9.958], [-1.491, 6.166, 10.073], [0.021, 0.073, 10.078], [1.544, 6.184, 10.088], [-0.005, 3.245, 10.622], [1.488, 9.447, 10.664], [-1.567, 9.186, 10.89], [-1.44, 5.256, 11.698], [1.382, 5.445, 11.739], [-4.159, 5.703, 11.817], [-3.011, 4.369, 12.078], [0.054, 4.234, 12.087], [-1.817, 8.752, 12.681], [0.513, 0.791, 13.256], [2.177, 5.287, 13.347], [3.286, 6.641, 13.516], [-1.772, 3.532, 14.043], [0.54, 8.278, 13.972], [-1.531, 6.456, 14.533], [0.792, 3.373, 14.578], [3.161, 7.456, 15.166], [0.736, 10.908, 15.23], [-1.389, 9.078, 15.65], [0.838, 5.875, 15.717], [-1.321, 4.182, 16.411], [-3.602, 7.212, 16.288], [3.242, 5.378, 16.946], [0.975, 8.447, 16.771], [1.029, 3.568, 17.453], [-1.283, 6.666, 17.414], [-1.223, 1.77, 18.02], [-3.509, 4.828, 18.041], [1.088, 6.077, 18.592], [-1.171, 9.151, 18.58], [-3.406, 7.355, 19.152], [-1.132, 4.297, 19.13], [3.463, 5.541, 19.73], [1.185, 8.604, 19.719], [1.228, 3.73, 20.313], [-1.054, 6.803, 20.3], [-0.986, 1.942, 20.848], [-3.239, 5.003, 20.868], [-0.953, 9.309, 21.441], [1.309, 6.244, 21.429], [-3.179, 7.527, 22.097], [-0.899, 4.487, 22.045]]}}, {"contact_face": "(101)", "contact_strains_percent": [5.3, -1.2], "area_angstrom2": 74.5, "formula": "Al46Ga64O107Ta12", "electron_barrier_eV": -0.19, "hole_barrier_eV": 4.37, "interface_energy_J_per_m2": -1.87, "k_mesh": [4, 4, 1], "largest_force_eV_per_angstrom": 0.088, "relaxation_settled": true, "thickest_mixed_layer_angstrom": 1.3, "contact_atoms": 58, "contact_atoms_over_3.6_angstrom_from_the_semiconductors": 27, "structure_from_the_learned_potential": {"lattice_angstrom": [[4.557, 6.128, 0.0], [-7.596, 6.128, 0.0], [-1.742, 0.33, 36.907]], "species": ["Ta", "Ta", "Ta", "Ta", "Al", "Al", "Al", "Al", "O", "Al", "Al", "Al", "Al", "Al", "Al", "Al", "O", "O", "O", "O", "O", "O", "O", "O", "O", "Ga", "Ga", "Ga", "Ga", "O", "O", "O", "Ga", "Ga", "Ga", "Ga", "O", "O", "O", "O", "O", "O", "O", "O", "Ga", "Ga", "Ga", "Ga", "O", "O", "O", "O", "Ga", "Ga", "Ga", "Ga", "O", "O", "O", "O", "O", "O", "O", "O", "Ga", "Ga", "Ga", "Ga", "O", "O", "O", "O", "Ga", "Ga", "Ga", "Ga", "O", "O", "O", "O", "O", "O", "O", "O", "Ga", "Ga", "Ga", "Ga", "O", "O", "O", "O", "Ga", "Ga", "Ga", "Ga", "O", "O", "O", "O", "O", "O", "O", "O", "Ga", "Ga", "Ga", "Ga", "O", "O", "O", "O", "Ga", "Ga", "Ga", "Ga", "O", "O", "O", "O", "O", "O", "O", "O", "Ga", "Ga", "Ga", "Ga", "O", "O", "O", "O", "Ga", "Ga", "Ga", "Ga", "O", "O", "O", "O", "O", "O", "O", "O", "Ga", "Ga", "Ga", "Ga", "O", "O", "O", "O", "Ga", "Ga", "Ga", "Ga", "O", "O", "O", "O", "O", "O", "O", "O", "Ga", "Ga", "Ga", "Ga", "O", "O", "O", "Ga", "Ga", "Ga", "Ga", "O", "O", "O", "O", "O", "O", "O", "O", "O", "Al", "Al", "Al", "Al", "Al", "Al", "O", "Al", "O", "Al", "Al", "Al", "Al", "Ta", "Ta", "Ta", "Ta", "Al", "Al", "Al", "Al", "Al", "Al", "Al", "Al", "Al", "Al", "Al", "Al", "Ta", "Ta", "Ta", "Ta", "Al", "Al", "Al", "Al", "Al", "Al", "Al", "Al", "Al", "Al", "Al", "Al"], "cartesian_positions_angstrom": [[2.566, 4.48, -15.064], [-0.138, 9.02, -15.032], [-2.278, 5.971, -14.814], [0.261, 1.464, -14.863], [-5.05, 5.779, -14.251], [2.145, 7.053, -14.2], [-0.067, 4.247, -14.143], [-2.839, 8.872, -14.033], [0.85, 7.934, -13.1], [-5.464, 8.656, -13.14], [-3.2, 3.675, -12.857], [-0.463, 6.718, -12.671], [-3.4, 6.758, -12.455], [3.12, 4.994, -12.395], [-0.663, 1.739, -12.185], [-5.887, 5.104, -11.975], [-1.67, 3.287, -11.937], [1.943, 3.793, -11.74], [-2.896, 10.36, -11.74], [-4.501, 4.002, -11.612], [3.107, 6.416, -11.133], [-0.106, 6.318, -10.922], [-3.087, 6.314, -10.735], [-6.042, 6.202, -10.603], [-0.022, 2.262, -10.25], [-3.062, 9.453, -10.104], [1.54, 3.264, -10.053], [-1.582, 3.341, -10.083], [-0.006, 9.397, -9.924], [-1.553, 8.454, -9.928], [1.51, 8.405, -9.813], [-4.534, 8.432, -9.779], [1.453, 6.527, -9.707], [-1.551, 6.56, -9.585], [-4.53, 6.546, -9.447], [0.038, 0.386, -9.471], [1.495, 4.728, -8.952], [-1.517, 4.698, -8.908], [-3.084, 10.802, -8.832], [-4.552, 4.678, -8.748], [3.053, 6.747, -8.254], [-0.023, 6.734, -8.205], [-3.022, 6.722, -8.109], [-6.097, 6.754, -8.1], [-0.002, 4.88, -7.438], [3.046, 4.866, -7.414], [-3.051, 4.856, -7.356], [-1.515, 10.983, -7.353], [0.002, 2.926, -7.331], [-1.515, 9.059, -7.169], [-3.043, 2.928, -7.162], [-4.565, 9.083, -7.141], [-1.514, 1.941, -6.852], [-0.001, 8.043, -6.817], [-3.043, 8.083, -6.8], [-6.086, 8.103, -6.788], [-3.047, 11.355, -6.273], [-4.56, 5.246, -6.246], [1.515, 5.201, -6.309], [-1.503, 5.181, -6.291], [-0.0, 7.593, -5.06], [-1.509, 1.498, -5.089], [-3.038, 7.608, -5.052], [-6.088, 7.626, -5.05], [-3.038, 10.878, -4.484], [-4.557, 4.751, -4.484], [1.519, 4.751, -4.484], [-1.519, 4.751, -4.484], [0.0, 3.757, -4.196], [-4.557, 9.885, -4.196], [-3.038, 3.757, -4.196], [-1.519, 9.885, -4.196], [0.0, 1.848, -3.866], [-4.557, 7.976, -3.866], [1.519, 7.976, -3.866], [-1.519, 7.976, -3.866], [-3.038, 12.213, -3.178], [-4.557, 6.085, -3.178], [1.519, 6.085, -3.178], [-1.519, 6.085, -3.178], [0.0, 8.141, -2.462], [-1.519, 2.013, -2.462], [-3.038, 8.141, -2.462], [-6.076, 8.141, -2.462], [0.0, 6.251, -1.775], [3.038, 6.251, -1.775], [-3.038, 6.251, -1.775], [-6.076, 6.251, -1.775], [0.0, 4.341, -1.445], [3.038, 4.341, -1.445], [-3.038, 4.341, -1.445], [-1.519, 10.469, -1.445], [0.0, 9.476, -1.156], [-1.519, 3.348, -1.156], [-3.038, 9.476, -1.156], [1.519, 3.348, -1.156], [0.0, 0.476, -0.616], [-4.557, 6.604, -0.616], [1.519, 6.604, -0.616], [-1.519, 6.604, -0.616], [0.0, 9.008, 0.616], [-1.519, 2.88, 0.616], [-3.038, 9.008, 0.616], [1.519, 2.88, 0.616], [0.0, 0.008, 1.156], [-4.557, 6.136, 1.156], [1.519, 6.136, 1.156], [-1.519, 6.136, 1.156], [0.0, 5.143, 1.445], [3.038, 5.143, 1.445], [-3.038, 5.143, 1.445], [-6.076, 5.143, 1.445], [0.0, 3.233, 1.775], [-4.557, 9.361, 1.775], [-3.038, 3.233, 1.775], [-1.519, 9.361, 1.775], [0.0, 1.343, 2.462], [-4.557, 7.471, 2.462], [1.519, 7.471, 2.462], [-1.519, 7.471, 2.462], [0.0, 9.527, 3.178], [-1.519, 3.399, 3.178], [-3.038, 9.527, 3.178], [1.519, 3.399, 3.178], [0.0, 7.636, 3.866], [-1.519, 1.509, 3.866], [-3.038, 7.636, 3.866], [-6.076, 7.636, 3.866], [0.0, 5.727, 4.196], [3.038, 5.727, 4.196], [-3.038, 5.727, 4.196], [-6.076, 5.727, 4.196], [-4.557, 4.734, 4.484], [-1.519, 4.734, 4.484], [-3.038, 10.861, 4.484], [1.519, 4.734, 4.484], [0.011, 1.854, 5.052], [-4.568, 7.987, 5.088], [1.518, 8.007, 5.047], [-1.52, 8.024, 5.055], [-4.578, 4.31, 6.296], [-1.509, 4.225, 6.241], [-3.036, 10.423, 6.313], [1.532, 4.255, 6.273], [0.007, 1.382, 6.792], [1.52, 7.537, 6.797], [-1.52, 7.565, 6.81], [-4.56, 7.534, 6.851], [-3.033, 6.54, 7.131], [3.039, 6.538, 7.148], [-0.004, 6.55, 7.147], [-6.08, 6.562, 7.331], [0.001, 4.628, 7.349], [-3.02, 4.621, 7.347], [3.031, 4.629, 7.418], [-1.522, 10.742, 7.452], [0.027, 2.727, 8.108], [-3.058, 2.771, 8.099], [-1.515, 8.878, 8.185], [-4.57, 8.862, 8.253], [-1.51, 4.807, 8.732], [1.561, 4.802, 8.828], [-4.615, 4.782, 8.946], [-3.034, 10.893, 8.965], [-1.547, 2.946, 9.428], [1.484, 2.966, 9.49], [-0.008, 9.052, 9.596], [-3.003, 9.054, 9.66], [-3.027, 7.162, 9.752], [3.023, 7.187, 9.804], [0.049, 7.163, 9.878], [-1.491, 6.204, 9.922], [1.545, 6.161, 10.088], [-0.013, 0.086, 10.095], [-4.482, 6.126, 10.14], [-6.041, 7.212, 10.297], [-0.041, 3.266, 10.62], [-3.005, 3.266, 10.683], [-1.518, 9.17, 10.906], [-4.657, 9.241, 11.107], [-1.494, 5.482, 11.619], [1.394, 5.282, 11.732], [4.164, 5.727, 11.805], [-4.27, 6.349, 11.977], [-0.111, 4.33, 12.016], [-5.376, 7.815, 12.203], [-2.625, 2.756, 12.334], [2.958, 4.534, 12.404], [-1.317, 8.78, 12.67], [-2.74, 5.969, 12.873], [0.399, 8.158, 12.904], [-0.813, 0.959, 13.133], [-0.863, 10.364, 13.392], [-6.416, 5.491, 14.196], [0.954, 6.936, 14.182], [-3.832, 8.76, 14.274], [-1.326, 3.994, 14.289], [1.012, 2.149, 14.844], [-4.008, 3.733, 14.919], [-1.765, 6.856, 15.138], [3.197, 5.25, 15.127], [-2.177, 9.623, 16.036], [0.524, 4.996, 15.864], [-4.434, 6.552, 15.772], [-1.776, 1.917, 15.831], [-4.925, 9.33, 16.757], [-2.251, 4.762, 16.749], [-7.156, 6.34, 16.745], [0.071, 7.87, 16.743], [-2.719, 7.542, 17.638], [-0.039, 2.965, 17.592], [-4.936, 4.571, 17.58], [2.266, 6.057, 17.611], [-0.452, 5.79, 18.447], [-5.399, 7.308, 18.496], [-2.724, 2.741, 18.483], [-3.12, 10.417, 18.529], [-0.871, 8.649, 19.354], [1.773, 4.03, 19.342], [-3.16, 5.492, 19.401], [-0.486, 0.946, 19.39], [-3.628, 8.317, 20.235], [-0.968, 3.743, 20.21], [-5.834, 5.282, 20.255], [1.384, 6.825, 20.186], [-1.386, 6.567, 21.003], [1.256, 2.045, 21.086], [-3.685, 3.484, 21.187], [3.505, 5.03, 21.151]]}, "structure_relaxed_in_r2scan": {"lattice_angstrom": [[4.557, 6.128, 0.0], [-7.596, 6.128, 0.0], [-1.709, 0.359, 36.906]], "species": ["Ta", "Ta", "Ta", "Ta", "Al", "Al", "Al", "Al", "O", "Al", "Al", "Al", "Al", "Al", "Al", "Al", "O", "O", "O", "O", "O", "O", "O", "O", "O", "Ga", "Ga", "Ga", "Ga", "O", "O", "O", "Ga", "Ga", "Ga", "Ga", "O", "O", "O", "O", "O", "O", "O", "O", "Ga", "Ga", "Ga", "Ga", "O", "O", "O", "O", "Ga", "Ga", "Ga", "Ga", "O", "O", "O", "O", "O", "O", "O", "O", "Ga", "Ga", "Ga", "Ga", "O", "O", "O", "O", "Ga", "Ga", "Ga", "Ga", "O", "O", "O", "O", "O", "O", "O", "O", "Ga", "Ga", "Ga", "Ga", "O", "O", "O", "O", "Ga", "Ga", "Ga", "Ga", "O", "O", "O", "O", "O", "O", "O", "O", "Ga", "Ga", "Ga", "Ga", "O", "O", "O", "O", "Ga", "Ga", "Ga", "Ga", "O", "O", "O", "O", "O", "O", "O", "O", "Ga", "Ga", "Ga", "Ga", "O", "O", "O", "O", "Ga", "Ga", "Ga", "Ga", "O", "O", "O", "O", "O", "O", "O", "O", "Ga", "Ga", "Ga", "Ga", "O", "O", "O", "O", "Ga", "Ga", "Ga", "Ga", "O", "O", "O", "O", "O", "O", "O", "O", "Ga", "Ga", "Ga", "Ga", "O", "O", "O", "Ga", "Ga", "Ga", "Ga", "O", "O", "O", "O", "O", "O", "O", "O", "O", "Al", "Al", "Al", "Al", "Al", "Al", "O", "Al", "O", "Al", "Al", "Al", "Al", "Ta", "Ta", "Ta", "Ta", "Al", "Al", "Al", "Al", "Al", "Al", "Al", "Al", "Al", "Al", "Al", "Al", "Ta", "Ta", "Ta", "Ta", "Al", "Al", "Al", "Al", "Al", "Al", "Al", "Al", "Al", "Al", "Al", "Al"], "cartesian_positions_angstrom": [[2.539, 4.483, -15.054], [-0.166, 9.006, -15.018], [-2.287, 5.925, -14.759], [0.219, 1.47, -14.794], [-5.074, 5.733, -14.231], [2.112, 7.099, -14.214], [-0.073, 4.225, -14.165], [-2.829, 8.845, -14.036], [0.834, 7.959, -13.115], [-5.44, 8.638, -13.102], [-3.204, 3.724, -12.867], [-0.469, 6.684, -12.766], [-3.419, 6.773, -12.443], [3.144, 4.999, -12.425], [-0.657, 1.766, -12.223], [-5.864, 5.114, -11.992], [-1.714, 3.25, -11.898], [1.967, 3.808, -11.713], [-2.891, 10.406, -11.704], [-4.475, 4.014, -11.565], [3.089, 6.409, -11.079], [-0.11, 6.35, -10.961], [-3.082, 6.341, -10.71], [-6.026, 6.187, -10.573], [-0.016, 2.266, -10.213], [-3.074, 9.445, -10.132], [1.542, 3.27, -10.05], [-1.592, 3.312, -10.068], [0.0, 9.386, -9.919], [-1.56, 8.467, -9.876], [1.506, 8.382, -9.724], [-4.54, 8.448, -9.702], [1.47, 6.504, -9.841], [-1.535, 6.562, -9.607], [-4.523, 6.55, -9.449], [0.039, 0.378, -9.487], [1.491, 4.752, -8.945], [-1.524, 4.689, -8.896], [-3.078, 10.791, -8.818], [-4.546, 4.666, -8.72], [3.095, 6.741, -8.207], [-0.057, 6.73, -8.186], [-3.031, 6.72, -8.082], [-6.092, 6.75, -8.076], [-0.0, 4.902, -7.451], [3.05, 4.888, -7.425], [-3.051, 4.863, -7.361], [-1.516, 10.988, -7.366], [0.005, 2.948, -7.272], [-1.513, 9.07, -7.108], [-3.041, 2.936, -7.09], [-4.566, 9.105, -7.075], [-1.51, 1.939, -6.853], [-0.001, 8.037, -6.828], [-3.045, 8.089, -6.807], [-6.082, 8.105, -6.792], [-3.041, 11.353, -6.254], [-4.563, 5.247, -6.229], [1.516, 5.214, -6.292], [-1.505, 5.182, -6.274], [-0.0, 7.608, -5.04], [-1.507, 1.51, -5.061], [-3.039, 7.624, -5.032], [-6.086, 7.64, -5.03], [-3.038, 10.878, -4.484], [-4.557, 4.751, -4.484], [1.519, 4.751, -4.484], [-1.519, 4.751, -4.484], [0.0, 3.757, -4.196], [-4.557, 9.885, -4.196], [-3.038, 3.757, -4.196], [-1.519, 9.885, -4.196], [0.0, 1.848, -3.866], [-4.557, 7.976, -3.866], [1.519, 7.976, -3.866], [-1.519, 7.976, -3.866], [-3.038, 12.213, -3.178], [-4.557, 6.085, -3.178], [1.519, 6.085, -3.178], [-1.519, 6.085, -3.178], [0.0, 8.141, -2.462], [-1.519, 2.013, -2.462], [-3.038, 8.141, -2.462], [-6.076, 8.141, -2.462], [0.0, 6.251, -1.775], [3.038, 6.251, -1.775], [-3.038, 6.251, -1.775], [-6.076, 6.251, -1.775], [0.0, 4.341, -1.445], [3.038, 4.341, -1.445], [-3.038, 4.341, -1.445], [-1.519, 10.469, -1.445], [0.0, 9.476, -1.156], [-1.519, 3.348, -1.156], [-3.038, 9.476, -1.156], [1.519, 3.348, -1.156], [0.0, 0.476, -0.616], [-4.557, 6.604, -0.616], [1.519, 6.604, -0.616], [-1.519, 6.604, -0.616], [0.0, 9.008, 0.616], [-1.519, 2.88, 0.616], [-3.038, 9.008, 0.616], [1.519, 2.88, 0.616], [0.0, 0.008, 1.156], [-4.557, 6.136, 1.156], [1.519, 6.136, 1.156], [-1.519, 6.136, 1.156], [0.0, 5.143, 1.445], [3.038, 5.143, 1.445], [-3.038, 5.143, 1.445], [-6.076, 5.143, 1.445], [0.0, 3.233, 1.775], [-4.557, 9.361, 1.775], [-3.038, 3.233, 1.775], [-1.519, 9.361, 1.775], [0.0, 1.343, 2.462], [-4.557, 7.471, 2.462], [1.519, 7.471, 2.462], [-1.519, 7.471, 2.462], [0.0, 9.527, 3.178], [-1.519, 3.399, 3.178], [-3.038, 9.527, 3.178], [1.519, 3.399, 3.178], [0.0, 7.636, 3.866], [-1.519, 1.509, 3.866], [-3.038, 7.636, 3.866], [-6.076, 7.636, 3.866], [0.0, 5.727, 4.196], [3.038, 5.727, 4.196], [-3.038, 5.727, 4.196], [-6.076, 5.727, 4.196], [-4.557, 4.734, 4.484], [-1.519, 4.734, 4.484], [-3.038, 10.861, 4.484], [1.519, 4.734, 4.484], [0.009, 1.841, 5.033], [-4.569, 7.975, 5.064], [1.519, 7.993, 5.027], [-1.52, 8.01, 5.036], [-4.578, 4.31, 6.28], [-1.506, 4.224, 6.223], [-3.04, 10.412, 6.296], [1.529, 4.254, 6.256], [0.003, 1.38, 6.798], [1.52, 7.53, 6.8], [-1.521, 7.571, 6.819], [-4.565, 7.541, 6.856], [-3.036, 6.536, 7.067], [3.038, 6.517, 7.088], [-0.008, 6.539, 7.087], [-6.082, 6.545, 7.279], [0.002, 4.62, 7.362], [-3.02, 4.616, 7.349], [3.027, 4.609, 7.432], [-1.526, 10.724, 7.461], [0.022, 2.729, 8.092], [-3.049, 2.773, 8.068], [-1.498, 8.883, 8.172], [-4.601, 8.866, 8.227], [-1.522, 4.819, 8.702], [1.548, 4.809, 8.817], [-4.607, 4.787, 8.933], [-3.037, 10.877, 8.948], [-1.56, 2.944, 9.425], [1.474, 2.972, 9.523], [-0.03, 9.055, 9.62], [-3.047, 9.071, 9.755], [-3.038, 7.18, 9.676], [3.015, 7.172, 9.734], [0.048, 7.16, 9.812], [-1.504, 6.222, 9.904], [1.538, 6.166, 10.107], [-0.035, 0.072, 10.101], [-4.481, 6.145, 10.131], [-6.062, 7.193, 10.278], [-0.074, 3.288, 10.595], [-3.015, 3.242, 10.664], [-1.522, 9.146, 10.935], [-4.659, 9.23, 11.054], [-1.508, 5.496, 11.566], [1.351, 5.263, 11.709], [4.099, 5.673, 11.773], [-4.227, 6.368, 11.946], [-0.151, 4.316, 12.052], [-5.397, 7.781, 12.246], [-2.578, 2.718, 12.317], [2.871, 4.522, 12.463], [-1.288, 8.784, 12.742], [-2.709, 5.952, 12.873], [0.435, 8.205, 12.93], [-0.828, 0.926, 13.096], [-0.832, 10.403, 13.389], [-6.407, 5.515, 14.169], [0.96, 6.91, 14.158], [-3.799, 8.703, 14.325], [-1.316, 3.993, 14.299], [1.056, 2.121, 14.731], [-4.003, 3.651, 14.928], [-1.74, 6.895, 15.104], [3.226, 5.228, 15.125], [-2.154, 9.617, 16.027], [0.54, 5.016, 15.884], [-4.419, 6.541, 15.786], [-1.766, 1.897, 15.806], [-4.933, 9.341, 16.762], [-2.255, 4.795, 16.715], [-7.13, 6.333, 16.735], [0.1, 7.824, 16.734], [-2.7, 7.546, 17.642], [-0.039, 2.976, 17.6], [-4.942, 4.564, 17.612], [2.279, 6.061, 17.631], [-0.45, 5.785, 18.463], [-5.39, 7.311, 18.5], [-2.723, 2.773, 18.465], [-3.108, 10.423, 18.516], [-0.866, 8.646, 19.349], [1.776, 4.026, 19.337], [-3.157, 5.516, 19.39], [-0.472, 0.962, 19.381], [-3.632, 8.323, 20.253], [-0.952, 3.744, 20.217], [-5.84, 5.288, 20.267], [1.39, 6.85, 20.189], [-1.381, 6.594, 21.014], [1.257, 2.049, 21.124], [-3.676, 3.511, 21.177], [3.505, 5.05, 21.138]]}}, {"contact_face": "(101)", "contact_strains_percent": [5.3, -1.2], "area_angstrom2": 74.5, "formula": "Al47Ga64O107Ta12", "electron_barrier_eV": -0.04, "hole_barrier_eV": 4.22, "interface_energy_J_per_m2": -1.83, "rough_electron_barriers_at_the_semiconductors_upper_and_lower_faces_from_the_field_in_its_middle_eV": [0.18, -0.25], "k_mesh": [4, 4, 1], "largest_force_eV_per_angstrom": 0.095, "relaxation_settled": true, "thickest_mixed_layer_angstrom": 0.7, "contact_atoms": 59, "contact_atoms_over_3.6_angstrom_from_the_semiconductors": 28, "structure_from_the_learned_potential": {"lattice_angstrom": [[4.557, 6.128, 0.0], [-7.596, 6.128, 0.0], [5.776, -0.278, 36.753]], "species": ["Ta", "Ta", "Ta", "Ta", "Al", "Al", "Al", "Al", "O", "Al", "Al", "Al", "Al", "O", "Al", "Al", "O", "Al", "O", "O", "O", "O", "O", "O", "O", "Ga", "Ga", "O", "O", "O", "Ga", "Ga", "O", "Ga", "Ga", "Ga", "Ga", "O", "O", "O", "O", "O", "O", "O", "O", "Ga", "Ga", "Ga", "Ga", "O", "O", "O", "O", "Ga", "Ga", "Ga", "Ga", "O", "O", "O", "O", "O", "O", "O", "O", "Ga", "Ga", "Ga", "Ga", "O", "O", "O", "O", "Ga", "Ga", "Ga", "Ga", "O", "O", "O", "O", "O", "O", "O", "O", "Ga", "Ga", "Ga", "Ga", "O", "O", "O", "O", "Ga", "Ga", "Ga", "Ga", "O", "O", "O", "O", "O", "O", "O", "O", "Ga", "Ga", "Ga", "Ga", "O", "O", "O", "O", "Ga", "Ga", "Ga", "Ga", "O", "O", "O", "O", "O", "O", "O", "O", "Ga", "Ga", "Ga", "Ga", "O", "O", "O", "O", "Ga", "Ga", "Ga", "Ga", "O", "O", "O", "O", "O", "O", "O", "O", "Ga", "Ga", "Ga", "Ga", "O", "O", "O", "O", "Ga", "Ga", "Ga", "Ga", "O", "O", "O", "O", "O", "O", "O", "O", "Ga", "Ga", "Ga", "Ga", "O", "O", "Ga", "O", "Ga", "O", "Ga", "Ga", "O", "O", "O", "O", "O", "O", "O", "O", "Al", "Al", "Al", "Al", "O", "Al", "Al", "Al", "Al", "Al", "Al", "Al", "Al", "Ta", "Ta", "Ta", "Ta", "Al", "Al", "Al", "Al", "Al", "Al", "Al", "Al", "Al", "Al", "Al", "Al", "Ta", "Ta", "Ta", "Ta", "Al", "Al", "Al", "Al", "Al", "Al", "Al", "Al", "Al", "Al", "Al", "Al"], "cartesian_positions_angstrom": [[-3.418, 5.012, -14.795], [-1.142, 7.964, -14.742], [3.934, 6.574, -14.642], [1.547, 3.555, -14.631], [-0.748, 5.272, -14.137], [1.559, 8.242, -13.973], [-5.496, 6.886, -13.917], [-3.382, 9.679, -13.73], [-4.469, 8.273, -12.952], [-0.499, 2.763, -13.044], [-0.776, 9.947, -12.967], [-3.048, 7.096, -12.91], [2.359, 5.822, -12.447], [1.45, 7.372, -12.364], [-0.282, 7.114, -12.233], [-2.867, 4.679, -12.167], [1.57, 4.255, -12.049], [-7.236, 5.962, -12.065], [-2.526, 10.224, -12.031], [-1.453, 3.672, -11.737], [-4.314, 3.882, -11.506], [-2.953, 6.26, -11.107], [3.417, 6.05, -10.933], [-6.079, 6.282, -10.734], [-0.105, 6.309, -10.652], [1.62, 3.438, -10.398], [-2.952, 9.573, -10.237], [-4.46, 8.535, -10.105], [0.163, 2.336, -9.996], [-1.519, 8.443, -9.984], [-1.417, 3.21, -9.946], [0.056, 9.355, -9.814], [1.6, 8.361, -9.733], [-4.57, 6.625, -9.646], [-1.576, 6.546, -9.51], [1.423, 6.526, -9.415], [0.078, 0.471, -9.421], [1.57, 4.687, -8.966], [-2.97, 10.81, -8.854], [-1.562, 4.675, -8.841], [-4.515, 4.743, -8.808], [-3.054, 6.777, -8.259], [3.071, 6.734, -8.182], [-6.031, 6.771, -8.135], [-0.026, 6.719, -8.075], [3.063, 4.819, -7.454], [-6.058, 4.877, -7.393], [-3.055, 4.861, -7.392], [-0.023, 4.838, -7.38], [-0.026, 2.922, -7.224], [-1.487, 9.06, -7.21], [-4.547, 9.052, -7.23], [-3.049, 2.929, -7.13], [-3.026, 8.091, -6.846], [-6.071, 8.109, -6.811], [-1.529, 1.927, -6.797], [-0.004, 8.066, -6.751], [-3.037, 11.326, -6.29], [-4.55, 5.24, -6.264], [1.532, 5.158, -6.314], [-1.54, 5.221, -6.278], [0.0, 7.574, -5.026], [-1.521, 1.463, -5.054], [-3.033, 7.629, -5.087], [-6.082, 7.634, -5.064], [-3.038, 10.878, -4.484], [-4.557, 4.751, -4.484], [1.519, 4.751, -4.484], [-1.519, 4.751, -4.484], [0.0, 3.757, -4.196], [-4.557, 9.885, -4.196], [-3.038, 3.757, -4.196], [-1.519, 9.885, -4.196], [0.0, 1.848, -3.866], [-4.557, 7.976, -3.866], [1.519, 7.976, -3.866], [-1.519, 7.976, -3.866], [-3.038, 12.213, -3.178], [-4.557, 6.085, -3.178], [1.519, 6.085, -3.178], [-1.519, 6.085, -3.178], [0.0, 8.141, -2.462], [-1.519, 2.013, -2.462], [-3.038, 8.141, -2.462], [-6.076, 8.141, -2.462], [0.0, 6.251, -1.775], [3.038, 6.251, -1.775], [-3.038, 6.251, -1.775], [-6.076, 6.251, -1.775], [0.0, 4.341, -1.445], [3.038, 4.341, -1.445], [-3.038, 4.341, -1.445], [-1.519, 10.469, -1.445], [0.0, 9.476, -1.156], [-1.519, 3.348, -1.156], [-3.038, 9.476, -1.156], [1.519, 3.348, -1.156], [0.0, 0.476, -0.616], [-4.557, 6.604, -0.616], [1.519, 6.604, -0.616], [-1.519, 6.604, -0.616], [0.0, 9.008, 0.616], [-1.519, 2.88, 0.616], [-3.038, 9.008, 0.616], [1.519, 2.88, 0.616], [0.0, 0.008, 1.156], [-4.557, 6.136, 1.156], [1.519, 6.136, 1.156], [-1.519, 6.136, 1.156], [0.0, 5.143, 1.445], [3.038, 5.143, 1.445], [-3.038, 5.143, 1.445], [-6.076, 5.143, 1.445], [0.0, 3.233, 1.775], [-4.557, 9.361, 1.775], [-3.038, 3.233, 1.775], [-1.519, 9.361, 1.775], [0.0, 1.343, 2.462], [-4.557, 7.471, 2.462], [1.519, 7.471, 2.462], [-1.519, 7.471, 2.462], [0.0, 9.527, 3.178], [-1.519, 3.399, 3.178], [-3.038, 9.527, 3.178], [1.519, 3.399, 3.178], [0.0, 7.636, 3.866], [-1.519, 1.509, 3.866], [-3.038, 7.636, 3.866], [-6.076, 7.636, 3.866], [0.0, 5.727, 4.196], [3.038, 5.727, 4.196], [-3.038, 5.727, 4.196], [-6.076, 5.727, 4.196], [-4.557, 4.734, 4.484], [-1.519, 4.734, 4.484], [-3.038, 10.861, 4.484], [1.519, 4.734, 4.484], [0.001, 1.855, 5.069], [-4.56, 8.012, 5.043], [1.522, 7.995, 5.055], [-1.518, 8.011, 5.045], [-4.548, 4.276, 6.275], [-1.52, 4.246, 6.271], [-3.039, 10.408, 6.268], [1.508, 4.26, 6.275], [-1.514, 7.534, 6.798], [-4.552, 7.565, 6.798], [1.516, 7.53, 6.812], [0.002, 1.417, 6.835], [-0.002, 6.525, 7.132], [-3.042, 6.547, 7.132], [-6.06, 6.568, 7.212], [3.037, 6.551, 7.22], [-1.508, 10.762, 7.376], [3.029, 4.615, 7.384], [-3.031, 4.624, 7.4], [-0.015, 4.608, 7.405], [-1.495, 8.891, 8.117], [-4.561, 8.886, 8.144], [-3.042, 2.73, 8.162], [-0.022, 2.734, 8.202], [-3.001, 10.944, 8.8], [-1.567, 4.791, 8.843], [1.516, 4.779, 8.846], [-4.551, 4.794, 8.872], [-3.006, 9.087, 9.45], [0.019, 9.038, 9.552], [-1.536, 2.921, 9.558], [1.493, 3.01, 9.667], [-3.023, 7.225, 9.78], [-0.021, 7.12, 9.81], [-4.558, 6.277, 9.929], [-6.127, 7.243, 10.006], [-1.563, 6.19, 10.046], [3.025, 7.122, 10.08], [-3.047, 12.268, 10.052], [1.485, 6.137, 10.076], [-1.493, 9.302, 10.765], [-4.455, 9.453, 10.732], [-0.122, 3.369, 10.822], [-3.02, 3.045, 10.812], [-2.799, 11.527, 11.748], [1.241, 5.423, 11.768], [-4.466, 6.052, 11.759], [-1.721, 5.632, 11.828], [-0.324, 4.531, 12.209], [-3.758, 9.997, 12.262], [1.616, 8.374, 12.404], [-1.357, 8.914, 12.484], [-0.034, 7.767, 12.571], [-5.993, 6.316, 12.618], [-3.11, 6.236, 12.947], [-0.245, 2.069, 13.408], [1.873, 5.343, 13.467], [-5.368, 8.593, 14.157], [-0.316, 7.017, 14.23], [-2.664, 3.967, 14.4], [-3.112, 11.596, 14.437], [-2.699, 8.75, 14.859], [0.033, 4.24, 15.114], [2.355, 7.365, 15.129], [-4.936, 5.709, 15.134], [-2.19, 6.052, 15.895], [2.689, 4.424, 16.017], [0.018, 9.06, 15.888], [0.488, 1.439, 15.993], [0.539, 6.274, 16.839], [-2.121, 10.752, 16.819], [-1.744, 3.236, 16.865], [-4.376, 7.782, 16.768], [-1.69, 8.043, 17.675], [3.266, 6.515, 17.671], [-3.954, 4.961, 17.649], [0.957, 3.453, 17.696], [-3.924, 9.788, 18.549], [1.008, 8.32, 18.554], [-6.175, 6.765, 18.538], [-1.271, 5.269, 18.607], [-3.462, 6.989, 19.418], [1.406, 5.469, 19.424], [-1.186, 10.087, 19.447], [-0.817, 2.45, 19.421], [-0.736, 7.34, 20.35], [4.151, 5.742, 20.195], [-3.039, 4.206, 20.367], [1.861, 2.657, 20.273], [-2.969, 9.018, 21.115], [2.014, 7.497, 21.025], [-5.188, 5.964, 21.146], [-0.35, 4.448, 21.224]]}, "structure_relaxed_in_r2scan": {"lattice_angstrom": [[4.557, 6.128, 0.0], [-7.596, 6.128, 0.0], [5.792, -0.377, 36.807]], "species": ["Ta", "Ta", "Ta", "Ta", "Al", "Al", "Al", "Al", "O", "Al", "Al", "Al", "Al", "O", "Al", "Al", "O", "Al", "O", "O", "O", "O", "O", "O", "O", "Ga", "Ga", "O", "O", "O", "Ga", "Ga", "O", "Ga", "Ga", "Ga", "Ga", "O", "O", "O", "O", "O", "O", "O", "O", "Ga", "Ga", "Ga", "Ga", "O", "O", "O", "O", "Ga", "Ga", "Ga", "Ga", "O", "O", "O", "O", "O", "O", "O", "O", "Ga", "Ga", "Ga", "Ga", "O", "O", "O", "O", "Ga", "Ga", "Ga", "Ga", "O", "O", "O", "O", "O", "O", "O", "O", "Ga", "Ga", "Ga", "Ga", "O", "O", "O", "O", "Ga", "Ga", "Ga", "Ga", "O", "O", "O", "O", "O", "O", "O", "O", "Ga", "Ga", "Ga", "Ga", "O", "O", "O", "O", "Ga", "Ga", "Ga", "Ga", "O", "O", "O", "O", "O", "O", "O", "O", "Ga", "Ga", "Ga", "Ga", "O", "O", "O", "O", "Ga", "Ga", "Ga", "Ga", "O", "O", "O", "O", "O", "O", "O", "O", "Ga", "Ga", "Ga", "Ga", "O", "O", "O", "O", "Ga", "Ga", "Ga", "Ga", "O", "O", "O", "O", "O", "O", "O", "O", "Ga", "Ga", "Ga", "Ga", "O", "O", "Ga", "O", "Ga", "O", "Ga", "Ga", "O", "O", "O", "O", "O", "O", "O", "O", "Al", "Al", "Al", "Al", "O", "Al", "Al", "Al", "Al", "Al", "Al", "Al", "Al", "Ta", "Ta", "Ta", "Ta", "Al", "Al", "Al", "Al", "Al", "Al", "Al", "Al", "Al", "Al", "Al", "Al", "Ta", "Ta", "Ta", "Ta", "Al", "Al", "Al", "Al", "Al", "Al", "Al", "Al", "Al", "Al", "Al", "Al"], "cartesian_positions_angstrom": [[-3.424, 5.031, -14.773], [-1.168, 8.026, -14.731], [3.948, 6.65, -14.582], [1.459, 3.618, -14.816], [-0.734, 5.322, -14.192], [1.529, 8.303, -13.979], [-5.507, 7.045, -13.889], [-3.536, 9.658, -13.687], [-4.417, 8.182, -12.755], [-0.539, 2.901, -13.083], [-0.858, 9.979, -12.986], [-3.019, 7.082, -12.972], [2.304, 5.826, -12.473], [1.446, 7.408, -12.373], [-0.278, 7.154, -12.302], [-2.936, 4.674, -12.182], [1.574, 4.291, -11.906], [-7.324, 6.017, -12.052], [-2.605, 10.258, -11.994], [-1.492, 3.719, -11.711], [-4.395, 3.894, -11.506], [-2.986, 6.205, -10.989], [3.322, 6.134, -10.855], [-6.14, 6.296, -10.718], [-0.115, 6.387, -10.673], [1.605, 3.423, -10.324], [-2.995, 9.567, -10.244], [-4.486, 8.527, -9.972], [0.137, 2.359, -9.901], [-1.566, 8.462, -9.906], [-1.442, 3.231, -9.955], [0.021, 9.351, -9.83], [1.58, 8.395, -9.673], [-4.557, 6.594, -9.727], [-1.593, 6.549, -9.534], [1.45, 6.53, -9.492], [0.054, 0.484, -9.4], [1.541, 4.705, -8.891], [-3.0, 10.806, -8.831], [-1.541, 4.684, -8.808], [-4.537, 4.735, -8.792], [-3.046, 6.764, -8.209], [3.065, 6.747, -8.135], [-6.053, 6.763, -8.106], [-0.008, 6.732, -8.079], [3.053, 4.838, -7.446], [-6.064, 4.889, -7.403], [-3.053, 4.889, -7.397], [-0.007, 4.865, -7.396], [-0.017, 2.948, -7.138], [-1.492, 9.076, -7.141], [-4.552, 9.071, -7.145], [-3.048, 2.96, -7.064], [-3.028, 8.09, -6.849], [-6.074, 8.101, -6.81], [-1.53, 1.949, -6.794], [0.003, 8.066, -6.769], [-3.039, 11.334, -6.266], [-4.555, 5.248, -6.244], [1.532, 5.19, -6.278], [-1.531, 5.236, -6.256], [0.001, 7.602, -5.011], [-1.52, 1.484, -5.028], [-3.034, 7.642, -5.059], [-6.08, 7.638, -5.036], [-3.038, 10.878, -4.484], [-4.557, 4.751, -4.484], [1.519, 4.751, -4.484], [-1.519, 4.751, -4.484], [0.0, 3.757, -4.196], [-4.557, 9.885, -4.196], [-3.038, 3.757, -4.196], [-1.519, 9.885, -4.196], [0.0, 1.848, -3.866], [-4.557, 7.976, -3.866], [1.519, 7.976, -3.866], [-1.519, 7.976, -3.866], [-3.038, 12.213, -3.178], [-4.557, 6.085, -3.178], [1.519, 6.085, -3.178], [-1.519, 6.085, -3.178], [0.0, 8.141, -2.462], [-1.519, 2.013, -2.462], [-3.038, 8.141, -2.462], [-6.076, 8.141, -2.462], [0.0, 6.251, -1.775], [3.038, 6.251, -1.775], [-3.038, 6.251, -1.775], [-6.076, 6.251, -1.775], [0.0, 4.341, -1.445], [3.038, 4.341, -1.445], [-3.038, 4.341, -1.445], [-1.519, 10.469, -1.445], [0.0, 9.476, -1.156], [-1.519, 3.348, -1.156], [-3.038, 9.476, -1.156], [1.519, 3.348, -1.156], [0.0, 0.476, -0.616], [-4.557, 6.604, -0.616], [1.519, 6.604, -0.616], [-1.519, 6.604, -0.616], [0.0, 9.008, 0.616], [-1.519, 2.88, 0.616], [-3.038, 9.008, 0.616], [1.519, 2.88, 0.616], [0.0, 0.008, 1.156], [-4.557, 6.136, 1.156], [1.519, 6.136, 1.156], [-1.519, 6.136, 1.156], [0.0, 5.143, 1.445], [3.038, 5.143, 1.445], [-3.038, 5.143, 1.445], [-6.076, 5.143, 1.445], [0.0, 3.233, 1.775], [-4.557, 9.361, 1.775], [-3.038, 3.233, 1.775], [-1.519, 9.361, 1.775], [0.0, 1.343, 2.462], [-4.557, 7.471, 2.462], [1.519, 7.471, 2.462], [-1.519, 7.471, 2.462], [0.0, 9.527, 3.178], [-1.519, 3.399, 3.178], [-3.038, 9.527, 3.178], [1.519, 3.399, 3.178], [0.0, 7.636, 3.866], [-1.519, 1.509, 3.866], [-3.038, 7.636, 3.866], [-6.076, 7.636, 3.866], [0.0, 5.727, 4.196], [3.038, 5.727, 4.196], [-3.038, 5.727, 4.196], [-6.076, 5.727, 4.196], [-4.557, 4.734, 4.484], [-1.519, 4.734, 4.484], [-3.038, 10.861, 4.484], [1.519, 4.734, 4.484], [-0.0, 1.842, 5.042], [-4.558, 7.994, 5.018], [1.52, 7.983, 5.035], [-1.518, 7.992, 5.024], [-4.546, 4.264, 6.257], [-1.526, 4.238, 6.251], [-3.035, 10.393, 6.242], [1.51, 4.244, 6.251], [-1.515, 7.52, 6.801], [-4.55, 7.553, 6.798], [1.512, 7.52, 6.814], [0.001, 1.404, 6.833], [-0.002, 6.498, 7.055], [-3.042, 6.522, 7.059], [-6.06, 6.541, 7.118], [3.034, 6.526, 7.138], [-1.508, 10.738, 7.385], [3.036, 4.594, 7.392], [-3.033, 4.607, 7.416], [-0.014, 4.582, 7.412], [-1.495, 8.879, 8.082], [-4.535, 8.882, 8.101], [-3.04, 2.72, 8.148], [-0.043, 2.732, 8.156], [-2.99, 10.94, 8.764], [-1.576, 4.778, 8.82], [1.52, 4.766, 8.808], [-4.541, 4.775, 8.864], [-2.998, 9.075, 9.46], [0.031, 9.01, 9.581], [-1.524, 2.895, 9.568], [1.51, 3.018, 9.716], [-3.026, 7.195, 9.704], [-0.026, 7.092, 9.702], [-4.557, 6.262, 9.959], [-6.112, 7.245, 9.868], [-1.562, 6.181, 10.049], [3.048, 7.087, 9.972], [-3.01, 12.257, 10.062], [1.488, 6.14, 10.046], [-1.489, 9.218, 10.724], [-4.439, 9.466, 10.702], [-0.107, 3.387, 10.774], [-3.002, 2.956, 10.833], [-2.694, 11.449, 11.677], [1.156, 5.486, 11.716], [-4.48, 6.047, 11.762], [-1.76, 5.592, 11.792], [-0.336, 4.532, 12.215], [-3.818, 10.036, 12.308], [1.576, 8.308, 12.476], [-1.472, 8.836, 12.481], [-0.093, 7.769, 12.533], [-6.005, 6.262, 12.679], [-3.129, 6.239, 12.986], [-0.211, 2.013, 13.393], [1.926, 5.311, 13.378], [-5.367, 8.61, 14.153], [-0.339, 6.971, 14.185], [-2.736, 3.975, 14.434], [-3.161, 11.555, 14.494], [-2.729, 8.706, 14.838], [-0.015, 4.24, 15.05], [2.32, 7.362, 15.074], [-4.968, 5.672, 15.137], [-2.209, 6.05, 15.89], [2.64, 4.395, 16.011], [-0.036, 9.014, 15.868], [0.471, 1.423, 15.986], [0.516, 6.244, 16.826], [-2.142, 10.709, 16.837], [-1.756, 3.188, 16.856], [-4.423, 7.749, 16.762], [-1.714, 8.004, 17.688], [3.235, 6.486, 17.679], [-3.98, 4.925, 17.65], [0.924, 3.43, 17.717], [-3.967, 9.758, 18.566], [0.986, 8.282, 18.556], [-6.21, 6.743, 18.544], [-1.288, 5.224, 18.594], [-3.51, 6.971, 19.386], [1.377, 5.448, 19.45], [-1.239, 10.079, 19.425], [-0.855, 2.421, 19.434], [-0.745, 7.259, 20.355], [4.096, 5.728, 20.219], [-3.028, 4.18, 20.386], [1.835, 2.611, 20.301], [-3.014, 8.976, 21.098], [1.962, 7.517, 21.082], [-5.199, 5.946, 21.153], [-0.373, 4.44, 21.315]]}}], "notes_on_the_results": {"notes": ["in cell 1 one or more of the contact's atoms have at least four O neighbours, as in their oxide, which the mixed layer's thickness can miss; the barrier is that of this reacted interface", "in cells 1, 2, 3 and 4 the two interfaces together hold much more O than the semiconductor's formula gives, as the search could add and remove atoms; a real contact with less O to draw on could have another barrier", "at electron barriers under 0.31 eV the Fermi level is inside r²SCAN's own conduction band, whose electrons may hold the barrier up", "in 2 of its 4 cells the two crystals have mixed, so the interface isn't abrupt: the barrier there is that of the mixed layer found, and not of the contact's own crystal and face, and the interface energy includes the heat of that reaction, as far as this thin cell and short search let it go", "the search could add or remove atoms at the chemical potentials given, as if from a reservoir, and the interface energy includes what that gained; had the two crystals been their only source, with pure elements left over, the same cells would give 0.34 J/m², or less if those elements reacted in turn", "the valence edge is the highest level on the k-mesh, without spin–orbit coupling, so the gap and the hole barrier may be a little over this method's converged values"]}, "run_times": ["structure search with the learned potential PET-MAD, 5 runs (168 to 230 atoms): 559 to 1,570 s each on 16 vCPUs (AMD EPYC, Intel Xeon).", "r²SCAN relaxation, 4 runs (168 to 230 atoms): 116 to 533 s each on 16 vCPUs (AMD EPYC, Intel Xeon).", "r²SCAN single point (168 atoms): 597 s on 16 vCPUs (AMD EPYC).", "r²SCAN single point, 3 runs (175 to 230 atoms): 130 to 683 s each on 16 vCPUs (AMD EPYC)."]}